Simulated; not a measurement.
{"formula": "Li4Sc3US8", "space_group": "R-3m", "property": "orbital make-up of the electronic states", "method": {"name": "r²SCAN, with Löwdin's projections of the states", "program": "our DFT code", "known_error": "In our tests on 61 crystals, our DFT code and VASP agreed within 0.05 eV on a centre and 1 point on a share nine times in ten, but another choice of orbitals often changes a share by 10 to 60% of itself, and typically moves a centre by 0.1 eV, or by 0.3 for an early metal's d and 0.7 for a metal's p."}, "notes": ["Our DFT code projects the states on free atoms' orbitals, made orthogonal by Löwdin's method, and our own script averages over energy, so counts and shares are approximate.", "A shell's centre is the mean energy of the middle 80% of its filled states, over all its element's atoms, and its marks are the means around their 10% and 90% points. Its count includes its share of the bonds, so a formally empty shell has one too.", "Energies are from the Fermi level, and states are counted down to −12 eV, or −17 for Sc 3d, U 6d and S 3p. A shell may have gaps between its marks, so its centre is a mean and needn't be a level. Weight in a distant band can pull a mark far out, and the centre too.", "In reality the 5f states of U are much changed by spin–orbit coupling and by correlation, which are left out, so their figures are only a rough guide.", "Densities of states are of both spins, and are converged to about 5%, except beside narrow peaks and in dips. Those at the Fermi level are averaged over about 0.1 eV, so beside a steep edge they take in its tail.", "The rest of the states lies in shells that aren't named, such as most elements' outer s, or in no orbital, as between the atoms. Most metals' empty p shells aren't projected on, so their neighbours' counts and shares take in part of that weight.", "The d shells of Sc and U are wide enough to take in part of the neighbours' states, so their weight in the filled states and at the Fermi level can be too high.", "The remaining notes are on the crystal's structure and ground state.", "A partly filled 5f shell has several states in r²SCAN, and a calculation can end in one that is up to 0.1 eV per atom above the lowest, with another gap and another ranking of the magnetic orders.", "The ground state's moments on uranium are the spins alone, without the orbital moments that spin–orbit coupling brings. The real moments on uranium, and their order, may be quite different, or they may vanish.", "r²SCAN puts the filled 5f levels of uranium too high and the empty ones too low, which can close a gap, and then makes its magnetic order unreliable.", "r²SCAN can give a metal moments that are too large, or that the real one lacks, and can choose the wrong order."], "caution": "The crystal's structure or ground state is in some doubt; see the notes after the results.", "structure": {"cell": {"a": 7.531, "c": 18.35}, "sites": [["Li", "3a", 0, 0, 0], ["Li", "9e", 0.5, 0, 0], ["Sc", "9d", 0.5, 0, 0.5], ["U", "3b", 0, 0, 0.5], ["S", "6c", 0, 0, 0.2459], ["S", "18h", 0.1598, 0.8402, 0.0846]], "relaxed_in": "r²SCAN", "starting_structure": "a calculated one from the Alexandria database"}, "values": {"filled_shells": {"Sc 3d": {"electrons_per_atom": 1.6, "centre_eV": null, "lower_mark_eV": null, "upper_mark_eV": -1.9}, "U 6d": {"electrons_per_atom": 2.4, "centre_eV": null, "lower_mark_eV": null, "upper_mark_eV": -3.4}, "U 5f": {"electrons_per_atom": 3.0, "centre_eV": -0.98, "lower_mark_eV": -3.6, "upper_mark_eV": -0.2}, "S 3p": {"electrons_per_atom": 4.9, "centre_eV": -4.09, "lower_mark_eV": -5.5, "upper_mark_eV": -2.8}}, "states_at_the_fermi_level_per_eV_per_atom": 0.1, "mean_states_per_eV_per_atom_in_ranges_from_the_fermi_level": {"−1.5 to 0 eV": 0.12, "−0.3 to 0 eV": 0.19, "0 to 0.3 eV": 0.16, "0 to 1.5 eV": 0.64}, "shares_at_the_fermi_level_percent": {"Sc 3d": 38, "U 5f": 36, "S 3p": 12, "U 6d": 9, "the rest": 5}, "states_at_the_fermi_level_per_eV_per_atom_of_its_element": {"Sc 3d": 0.21, "U 6d": 0.15, "U 5f": 0.58, "S 3p": 0.024}}, "ground_state": {"method": "r²SCAN", "program": "our DFT code", "energy_above_hull_meV_per_atom": 31, "magnetic_order": "ferromagnetic", "kind_of_order_is_decided_in_this_method": false}, "notes_on_the_results": {"notes": ["Part of Sc 3d lies far down, among the s bands, which pull its lower mark down to −10.3 eV, and can pull its centre too, which comes out at −4.36 eV, so neither is given as a value.", "Part of U 6d lies far down, among the s bands, which pull its lower mark down to −14.0 eV, and can pull its centre too, which comes out at −6.21 eV, so neither is given as a value.", "Within 1.5 eV of the Fermi level the density of states, per eV and atom and averaged over about 0.1 eV, is highest (1.12) at +1.30 eV. Unaveraged, it is under 0.002, as in a gap or a very light band, from about −2.27 to −0.72 eV.", "The remaining notes are on the crystal's structure and ground state.", "The magnetic order is undecided, since the lowest states are too close to rank with confidence."]}, "run_times": {"this_property": ["Our DFT code, r²SCAN single point with density of states (16 atoms, 6×6×6 k-mesh, 11×11×11 k-mesh for the density of states, spin-polarised): 90 s on 16 vCPUs (Intel Xeon)."]}}